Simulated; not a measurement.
{"formula": "LaAuIn4", "space_group": "Cmcm", "property": "orbital make-up of the electronic states", "method": {"name": "r²SCAN, with Löwdin's projections of the states", "program": "our DFT code", "known_error": "In our tests on 61 crystals, our DFT code and VASP agreed within 0.05 eV on a centre and 1 point on a share nine times in ten, but another choice of orbitals often changes a share by 10 to 60% of itself, and typically moves a centre by 0.1 eV, or by 0.3 for an early metal's d and 0.7 for a metal's p."}, "notes": ["Our DFT code projects the states on free atoms' orbitals, made orthogonal by Löwdin's method, and our own script averages over energy, so counts and shares are approximate.", "A shell's centre is the mean energy of the middle 80% of its filled states, over all its element's atoms, and its marks are the means around their 10% and 90% points. Its count includes its share of the bonds, so a formally empty shell has one too.", "Energies are from the Fermi level, and states are counted down to −12 eV, or −17 for La 5d, In 5s and In 5p. A shell may have gaps between its marks, so its centre is a mean and needn't be a level. Weight in a distant band can pull a mark far out, and the centre too.", "Densities of states are of both spins, and are converged to about 5%, except beside narrow peaks and in dips. Those at the Fermi level are averaged over about 0.1 eV, so beside a steep edge they take in its tail.", "The rest of the states lies in shells that aren't named, such as most elements' outer s, or in no orbital, as between the atoms. Most metals' empty p shells aren't projected on, so their neighbours' counts and shares take in part of that weight.", "The d shell of La is wide enough to take in part of the neighbours' states, so its weight in the filled states and at the Fermi level can be too high.", "The f shell of La is empty in the free atom, so its count is mixed in from other states, and its weight in the filled states and at the Fermi level depends much on the projection.", "These states are calculated without spin–orbit coupling, which would split Au 5d and In 5p."], "values": {"filled_shells": {"La 5d": {"electrons_per_atom": 2.2, "centre_eV": -2.37, "lower_mark_eV": -6.3, "upper_mark_eV": -0.4}, "La 4f": {"electrons_per_atom": 0.2, "centre_eV": -1.22, "lower_mark_eV": -4.1, "upper_mark_eV": -0.1}, "Au 5d": {"electrons_per_atom": 9.5, "centre_eV": -5.5, "lower_mark_eV": -6.5, "upper_mark_eV": -4.3}, "In 5s": {"electrons_per_atom": 1.2, "centre_eV": -5.61, "lower_mark_eV": -8.7, "upper_mark_eV": -1.7}, "In 5p": {"electrons_per_atom": 2.0, "centre_eV": -3.31, "lower_mark_eV": -7.5, "upper_mark_eV": -0.8}}, "states_at_the_fermi_level_per_eV_per_atom": 0.38, "mean_states_per_eV_per_atom_in_ranges_from_the_fermi_level": {"−1.5 to 0 eV": 0.38, "−0.3 to 0 eV": 0.37, "0 to 0.3 eV": 0.38, "0 to 1.5 eV": 0.67}, "shares_at_the_fermi_level_percent": {"In 5p": 42, "La 5d": 25, "In 5s": 17, "La 4f": 7, "Au 5d": 4, "the rest": 5}, "states_at_the_fermi_level_per_eV_per_atom_of_its_element": {"La 5d": 0.58, "La 4f": 0.15, "Au 5d": 0.079, "In 5s": 0.098, "In 5p": 0.24}}, "structure": {"cell": {"a": 4.58, "b": 17.417, "c": 7.552}, "sites": [["La", "4c", 0, 0.3845, 0.25], ["Au", "4c", 0, 0.7264, 0.25], ["In", "4a", 0, 0, 0], ["In", "4c", 0, 0.5682, 0.25], ["In", "8f", 0, 0.18, 0.0474]], "relaxed_in": "r²SCAN", "starting_structure": "a calculated one from the Alexandria database"}, "ground_state": {"method": "r²SCAN", "program": "our DFT code", "energy_above_hull_meV_per_atom": 18, "magnetic_order": "none"}, "notes_on_the_results": {"notes": ["Within 1.5 eV of the Fermi level the density of states, per eV and atom and averaged over about 0.1 eV, is highest (2.09) at the upper end of that range. Within 1.5 eV of the Fermi level it is lowest (0.33) at −0.40 eV.", "The remaining notes are on the crystal's structure and ground state.", "The crystal's relaxation began in space group P2_1/m with 12 atoms in the primitive cell, and ended within 0.03 Å of the higher symmetry of space group Cmcm."]}, "run_times": {"this_property": ["Our DFT code, r²SCAN single point with density of states (12 atoms, 160 k-points, 1,080-point k-mesh for the density of states): 59 s on 16 vCPUs (AMD EPYC)."]}}